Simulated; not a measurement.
{"formula": "Pd6ZnSi", "space_group": "I4/mmm", "property": "relaxed structure and formation energy", "method": {"name": "r²SCAN", "program": "dft", "known_error": "On alloys and other crystals with few anions or none in our tests, it missed measured formation enthalpies by 0.05 eV per atom and volumes by 1.5% on average. Its competing phases and elements may have used any of our builds. Put on one zero, their energies agreed within 0.13 meV per atom in nine of ten, but about one magnetic run in fifty ended in another state."}, "notes": ["A learned potential took the relaxation's first steps, and DFT finished it. No distortion of lower symmetry was looked for, except any that an order of spins or orbitals brings, so the crystal may be unstable against one.", "The hull is built from a list of measured and predicted phases of these elements, in the same method. Most of those were relaxed by a learned potential and then loosely by DFT, which in a few left the potential's cell as it was.", "In our tests the cohesive energies of 22 transition metals missed by 0.4 eV per atom on average, and a compound carries its elements' errors in proportion.", "The states at the Fermi level are averaged over about 0.1 eV.", "A label such as Pd1 counts that element's sites, in the structure's order.", "The formation energy is relative to fcc Pd (ferromagnetic in r²SCAN, unlike the real metal; the moments lower that metal by about 10 meV per Pd atom), hcp Zn and diamond Si.", "Our list of phases has no other structure of this formula, so none was compared."], "values": {"formation_energy_eV_per_atom": -0.402, "energy_above_hull_meV_per_atom": 86, "cohesive_energy_eV_per_atom": 4.24, "band_gap_eV": 0.0, "states_at_fermi_level_per_eV_per_atom": 0.46, "unenhanced_sommerfeld_coefficient_mJ_per_K2_per_mol_of_atoms": 1.09, "density_g_per_cm3": 10.66, "volume_Å3_per_atom": 14.25, "magnetic_order": "none", "dimensions_of_bonding": 3, "is_polar": false, "nearest_neighbours_Å": {"Pd–Si": 2.53, "Pd–Zn": 2.53, "Pd–Pd": 2.8}, "neighbours": {"Pd1": "12 Pd (4 at 2.80, 4 at 2.82 and 4 at 2.88 Å) [cuboctahedron]", "Pd2": "2 Zn at 2.53 Å, 2 Si at 2.53 Å and 9 Pd at 2.80 to 3.01 Å", "Zn": "8 Pd at 2.53 Å and 4 Si at 2.88 Å [distorted cuboctahedron]", "Si": "8 Pd at 2.53 Å and 4 Zn at 2.88 Å [distorted cuboctahedron]"}, "lowest_mixture_of_other_formulas": [{"formula": "Pd9Si2", "space_group": "Pnma", "share_of_atoms": 0.458, "formation_energy_eV_per_atom": -0.451, "structure_is_from": "the Materials Project"}, {"formula": "Pd2Zn", "space_group": "Pnma", "share_of_atoms": 0.375, "formation_energy_eV_per_atom": -0.48, "structure_is_from": "the Materials Project"}, {"formula": "Pd3Si", "space_group": "Pnma", "share_of_atoms": 0.167, "formation_energy_eV_per_atom": -0.608, "structure_is_from": "the Materials Project"}], "energy_above_that_mixture_meV_per_atom": 86}, "structure": {"cell": {"a": 4.07, "c": 13.76}, "sites": [["Pd", "4e", 0, 0, 0.2511], ["Pd", "8g", 0, 0.5, 0.1092], ["Zn", "2a", 0, 0, 0], ["Si", "2b", 0, 0, 0.5]], "relaxed_in": "r²SCAN", "before_relaxation": {"source": "a calculated one from the Alexandria database", "space_group": "I4/mmm", "cell": {"a": 4.094, "c": 13.998}, "sites": [["Pd", "4e", 0, 0, 0.251], ["Pd", "8g", 0, 0.5, 0.1096], ["Zn", "2a", 0, 0, 0], ["Si", "2b", 0, 0, 0.5]]}}, "notes_on_the_results": {"notes": ["No lower state came from starting with parallel or opposed spins."]}, "run_times": {"relaxation_and_ground_state": ["The learned potential PET-MAD, first guess at the structure, which DFT may not use (8 atoms): 14 s on 4 vCPUs (AMD EPYC).", "r²SCAN single point, 9 runs: from 5 s (8 atoms, 288 k-points, light settings) to 22 s (16 atoms, 144 k-points, spin-polarised, light settings) on 4 vCPUs (AMD EPYC), summing to 1.8 min.", "r²SCAN single point, 2 runs (16 atoms, 144 k-points, spin-polarised, light settings): 9 to 10 s each on 16 vCPUs (AMD EPYC).", "r²SCAN relaxation (8 atoms, 400 k-points, 6 steps): 18 s on 4 vCPUs (AMD EPYC).", "r²SCAN relaxation (8 atoms, 800 k-points, 7 steps): 11 s on 16 vCPUs (AMD EPYC).", "r²SCAN single point with band energies (8 atoms, 400 k-points, bands at 184 k-points): 18 s on 4 vCPUs (AMD EPYC).", "Together these used 18 vCPU-minutes."]}}